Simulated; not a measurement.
{"formula": "Cu2MnSnSe4", "space_group": "I-42m", "property": "surface energy and band edges", "of": {"face": "(1 0 3)", "terminations": ["half a plane of Cu, with Se at 0.30 Å and Sn at 0.79 Å beneath it as cut", "half a plane of Cu, with Se at 0.28 Å and Mn at 0.79 Å beneath it as cut"]}, "method": {"name": "r²SCAN on a slab, with HSE06 for the band edges that are marked so", "program": "dft", "known_error": "Magnets with a gap are untested, and on ten faces of other crystals ionisation energies were on average 0.8 eV too low in r²SCAN and 0.4 eV off in HSE06, and up to 1.7 and 1.1 too low."}, "notes": ["The slab was started in the crystal's magnetic order, and no other was tried at the face.", "The band edges given are the crystal's own.", "The surface stress is rough: in our test on one face of a metal, it went from 0.8 to 1.9 N/m with the mesh and the thickness.", "The moments are sizes, for each element's outermost atoms, however deep those lie. Each is within a sphere whose radius is about 0.4 of its atom's shortest bond, so a change in that bond at the face changes the value by that alone.", "The cut leaves half of one plane on each side, and a face that ends in a whole plane can have very different values.", "The cut breaks 6.7 Cu–Se (2.42 Å), 1.7 Mn–Se (2.54 Å) and 1.7 Sn–Se (2.58 Å) bonds per nm², for the two new faces together.", "The slab's two sides differ, so its energy and stress are their means, and any pair of numbers is in the order of the terminations.", "The slab's atoms weren't shaken in DFT, so any distortion that orders the orbitals at the face may have been missed. In our tests with a U on six faces whose ions have a choice of orbitals, shaking lowered two surface energies, by 12 and 23%.", "The slab is bare and stoichiometric. A learned potential (PET-OMat) chose its cut and starting positions, from which r²SCAN relaxed it, with its middle held. A reconstruction may have been missed.", "The values leave out spin–orbit coupling.", "The remaining notes are on the crystal's structure and ground state.", "r²SCAN can choose the wrong magnetic order, or give one to a crystal that really has none."], "caution": "Some of these results are doubtful; see the notes after them.", "values": {"mean_surface_energy_J_per_m2": 0.48, "ionisation_energy_eV": [5.16, 5.4], "electron_affinity_eV": [5.0, 5.24], "ionisation_energy_hse06_eV": [5.61, 5.83], "electron_affinity_hse06_eV": [4.76, 4.98], "work_function_eV": [5.17, 5.41], "mean_tensile_surface_stress_averaged_over_directions_N_per_m": 0.3, "outer_atoms_move_out_from_slab_middle_A": [{"Cu": -0.98}, {"Cu": -1.12}], "moment_within_spheres_of_topmost_atoms_μB": [{"Mn": 4.19}, {"Mn": 4.14}], "their_moment_within_spheres_in_the_crystal_μB": [{"Mn": 4.26}, {"Mn": 4.26}]}, "structure": {"cell": {"a": 5.764, "c": 11.408}, "sites": [["Cu", "4d", 0, 0.5, 0.25], ["Mn", "2a", 0, 0, 0], ["Sn", "2b", 0, 0, 0.5], ["Se", "8i", 0.2468, 0.2468, 0.1362]], "relaxed_in": "r²SCAN", "starting_structure": "a calculated one from the Materials Project", "slab": {"atoms": 96, "thickness_A": 19.0, "surface_cell": {"a": 10.75, "b": 11.53, "gamma": 74.5}}}, "ground_state": {"method": "r²SCAN", "program": "dft", "energy_above_hull_meV_per_atom": 12, "magnetic_order": "antiferromagnetic"}, "notes_on_the_results": {"notes": ["Relaxing moves Cu atoms by up to 1.3 Å, so the values are of a face that has rearranged, and may no longer end as it was cut.", "The slab has no gap. That may be because its faces have states of their own or charge passes between them, but also because its d or f electrons have filled other orbitals than in the crystal, so all its values are doubtful.", "HSE06 was run on a mesh that is coarse for a slab with no gap, so its band edges are less sure.", "Another cut of this face gives 0.49 J/m², as the mean of its two sides.", "Another cut of this face gives 0.61 J/m².", "The remaining notes are on the crystal's structure and ground state.", "The ground state's band edges weren't searched for again with spin–orbit coupling, so its gap with that may be too wide.", "Calculated moments can open a gap as narrow as this crystal's in one that is really a metal, as r²SCAN's do in TaSe₂, though a real gap may also be wider."]}, "run_times": {"this_property": ["The learned potential PET-OMat, first guess at the structure, which DFT may not use (16 atoms): 9 s on 4 vCPUs (AMD EPYC).", "The learned potential PET-OMat, screening and relaxations of candidate slabs, 4 runs (at most 96 atoms): from 65 s (1 face) to 5.4 min (13 faces) on 16 vCPUs, summing to 9.2 min.", "r²SCAN relaxation in a fixed cell, 18 runs (spin-polarised, cell with vacuum): from 52 s (32 atoms, 8 k-points, 4 steps) to 16 min (96 atoms, 14 k-points, 8 steps) on 16 vCPUs (AMD EPYC), summing to 1.7 h.", "r²SCAN relaxation in a fixed cell (96 atoms, 16 k-points, spin-polarised, cell with vacuum, 6 steps): 8.6 min on 32 vCPUs (AMD EPYC).", "r²SCAN single point, 38 runs (spin-polarised): from 22 s (32 atoms, 6 k-points, cell with vacuum) to 28 min (80 atoms, 40 k-points, cell with vacuum) on 16 vCPUs (AMD EPYC), summing to 3.0 h.", "r²SCAN single point, 3 runs (96 atoms, spin-polarised, cell with vacuum): from 8.7 min to 17 min (both of those: 30 k-points) on 32 vCPUs, summing to 37 min.", "r²SCAN single point with band energies, 3 runs (spin-polarised): from 14 s (16 atoms, 64 k-points, bands at 1 k-point) to 3.5 min (48 atoms, 15 k-points, bands at 18 k-points, cell with vacuum) on 16 vCPUs (AMD EPYC), summing to 6.5 min.", "r²SCAN single point with band energies (16 atoms, 25 k-points, bands at 1 k-point, spin-polarised): 19 s on 4 vCPUs (AMD EPYC).", "HSE06 single point with band energies, 3 runs (16 atoms, 25 k-points, spin-polarised): from 58 s (bands at 1 k-point) to 87 s (bands at 5 k-points) on 16 vCPUs (AMD EPYC), summing to 3.4 min.", "PBEsol+U single point, 2 runs (16 atoms, 15 k-points, spin-polarised): 13 to 14 s each on 4 vCPUs (AMD EPYC).", "PBEsol+U search for the lowest filling of the orbitals (16 atoms, 15 k-points, spin-polarised, light settings): 15 s on 4 vCPUs (AMD EPYC).", "HSE06 single point, 6 runs (spin-polarised, cell with vacuum): from 4.3 min (32 atoms, 6 k-points) to 21 min (64 atoms, 4 k-points) on 16 vCPUs (AMD EPYC), summing to 73 min.", "HSE06 single point (48 atoms, 6 k-points, spin-polarised, cell with vacuum): 7.3 min on 32 vCPUs (AMD EPYC).", "Together these used 128 vCPU-hours.", "These runs were for 8 cuts of its faces together."]}}